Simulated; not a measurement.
{"formula": "CsTlRhF6", "space_group": "P312", "property": "Bader charges", "method": {"name": "r²SCAN, with Bader's analysis of the density", "program": "our DFT code", "known_error": "In our tests on over 100 crystals, our DFT code's and VASP's mean charges of an element differed by 0.01 e in the median, and by about 0.3 e at most, in perchlorates, where our DFT code's match a calculation with all the electrons."}, "notes": ["A Bader charge is not an oxidation state: in a salt it's usually smaller, and in an alloy it also counts how the atoms share the space.", "Our own script averages the atoms' charges, and gives any maximum of the density on a bond between two like atoms of a non-metal or metalloid to those atoms.", "The values leave out spin–orbit coupling.", "The remaining notes are on the crystal's structure and ground state.", "The magnetic orders were compared without spin–orbit coupling, which is strong on Rh, and can change which is lowest.", "r²SCAN can choose the wrong magnetic order, or give one to a crystal that really has none."], "caution": "The crystal's structure or ground state is in some doubt; see the notes after the results.", "structure": {"cell": {"a": 6.274, "c": 5.856}, "sites": [["Cs", "1a", 0, 0, 0], ["Tl", "1d", "1/3", "2/3", 0.5], ["Rh", "1f", "2/3", "1/3", 0.5], ["F", "6l", 0.4126, 0.0786, 0.6866]], "relaxed_in": "r²SCAN", "starting_structure": "a calculated one from the Alexandria database"}, "values": {"mean_charges_e": {"Cs": 0.96, "Tl": 1.03, "Rh": 1.91, "F": -0.65}, "mean_basin_volumes_Å3": {"Cs": 38.5, "Tl": 29.1, "Rh": 10.9, "F": 16.5}}, "ground_state": {"method": "r²SCAN", "program": "our DFT code", "energy_above_hull_meV_per_atom": 60, "magnetic_order": "antiferromagnetic", "kind_of_order_is_decided_in_this_method": false}, "notes_on_the_results": {"notes": ["The basins leave out 11% of the cell, where the density is under 0.001 electrons per bohr³.", "The remaining notes are on the crystal's structure and ground state.", "The magnetic order is undecided, since the lowest states are too close to rank with confidence.", "The gap depends on the order: in r²SCAN and on the same k-points, another state, with a net moment of 1.0 μB per formula unit, has a gap that is 0.08 eV narrower.", "Without a U, the gap in r²SCAN of a compound with moments on an open d shell can be several times too narrow."]}, "run_times": {"this_property": ["Our DFT code, r²SCAN single point with Bader charges (18 atoms, 144 k-points, spin-polarised): 60 s on 16 vCPUs (Intel Xeon)."]}}